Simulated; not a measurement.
{"formula": "Y2RuO6", "space_group": "P2_1/c", "property": "lattice thermal conductivity", "of": {"temperature_K": 600}, "method": {"name": "the phonons' Boltzmann equation with three-phonon, four-phonon and isotope scattering but none by spins, and wave-like tunnelling between branches, on forces from r²SCAN", "program": "The DFT code, phono3py 4.13 and FourPhonon 1.3, with our own scripts for the force constants", "known_error": "In our test of r²SCAN near 300 K on 7 crystals with such strongly damped phonons, it was typically a factor of 1.4 from the measured value, and mostly too low. None of those was a metal or a magnet, or held hydrogen."}, "notes": ["The crystal is taken as perfectly ordered, and any mixing of its elements on one kind of site, as in a solid solution, would usually lower the conductivity, and greatly if their masses differ widely.", "The conductivity is a mean over directions, for the perfect lattice as it is at 0 K, whether or not that survives to this temperature.", "The force constants were fitted to the forces in 40 randomly displaced supercells, without the long-range forces of Born charges, for which the crystal's gap in r²SCAN is too narrow.", "The forces are those of the antiferromagnetic state that was calculated, at 0 K. Heat that the spins carry is left out, and so is their scattering of phonons. That scattering would lower the lattice's part, above all where the spins are disordered. In our test at 300 K, MnF₂, MnO and MnTe, and NiO and Fe₂O₃ with a U, came out at 0.7 to 1.4 times their measured conductivities, but Cr₂O₃ at 3.4 times.", "The strongest bonds set the cubic forces' share, which says little of a loosely held atom.", "The carriers' medians are weighted by the heat that each mode carries, and that of the free path needn't be the product of the other two. These medians follow whichever modes still carry the heat, so more scattering can raise them.", "Branches are counted from the lowest at each wavevector.", "The phonons' mesh has 405 wavevectors, and a listed mode's share of the heat is that of all its equivalent wavevectors together. The modes nearest Γ also stand for the longer waves that the mesh misses, so their shares, and those of the lowest frequencies, depend on the mesh.", "Tunnelling between branches is in the conductivity, and is left out of the shares of the heat and of the medians.", "The grains' walls are taken to scatter every phonon. The values by axis within one grain have the bulk crystal's tunnelling.", "The heat capacity and the diffusivity too are the vibrations' alone.", "Wavevectors q are in the reciprocal axes of the conventional cell.", "The remaining notes are on the crystal's structure and ground state.", "r²SCAN can choose the wrong magnetic order, or give one to a crystal that really has none."], "caution": "Some of these results are doubtful; see the notes after them.", "structure": {"cell": {"a": 5.336, "b": 5.832, "c": 8.641, "beta": 121.14}, "sites": [["Y", "4e", 0.3015, 0.0948, 0.7595], ["Ru", "2a", 0, 0, 0], ["O", "4e", 0.083, 0.0592, 0.2358], ["O", "4e", 0.2207, 0.7245, 0.0792], ["O", "4e", 0.3561, 0.1647, 0.056]], "relaxed_in": "r²SCAN", "starting_structure": "a calculated one from the Alexandria database"}, "values": {"conductivity_W_per_m_K": 1.8, "conductivity_by_axis_W_per_m_K": {"a": 1.9, "b": 2.2, "c": 1.6}, "principal_conductivities_W_per_m_K": [1.4, 1.9, 2.2], "isotopically_pure_conductivity_W_per_m_K": 1.8, "conductivity_in_100_nm_grains_W_per_m_K": 1.5, "conductivity_by_axis_within_one_100_nm_grain_W_per_m_K": {"a": 1.6, "b": 1.8, "c": 1.4}, "frequency_below_which_heat_is_carried_in_100_nm_grains_cm-1": {"50%": 59, "90%": 300}, "percent_of_heat_by_the_lowest_three_branches_in_100_nm_grains": 67, "lattice_thermal_diffusivity_mm2_per_s": 0.6, "isochoric_heat_capacity_MJ_per_m3_K": 3.02, "heat_carriers": {"median_free_path_nm": 13, "median_speed_km_per_s": 2.7, "median_lifetime_ps": 4.3, "percent_of_heat_capacity_that_carries_half_the_heat": 0.39}, "frequency_below_which_heat_is_carried_cm-1": {"50%": 50, "90%": 197}, "percent_of_heat_by_frequency_cm-1": {"0 to 50": 50, "50 to 100": 29, "100 to 150": 8, "150 to 200": 3, "200 to 250": 1, "250 to 300": 1, "300 to 350": 1, "350 to 400": 0, "400 to 450": 1, "450 to 500": 1, "over 500": 5}, "percent_of_heat_by_branch": {"1": 22, "2": 22, "3": 30, "4": 5, "5": 3, "6": 2, "7 to 54": 17}, "modes_that_carry_the_most_heat": [{"branch": 3, "at": "q = (0, 1/9, 0)", "equivalent_wavevectors": 2, "frequency_cm-1": 39, "speed_km_per_s": 5.9, "lifetime_ps": 23, "percent_of_heat": 7.8}, {"branch": 3, "at": "q = (1/9, 1/9, 0)", "equivalent_wavevectors": 4, "frequency_cm-1": 57, "speed_km_per_s": 5.2, "lifetime_ps": 6.5, "percent_of_heat": 3.6}, {"branch": 3, "at": "q = (1/9, 0, 0)", "equivalent_wavevectors": 2, "frequency_cm-1": 37, "speed_km_per_s": 4.7, "lifetime_ps": 12, "percent_of_heat": 3.2}, {"branch": 3, "at": "q = (1/9, 0, −1/5)", "equivalent_wavevectors": 2, "frequency_cm-1": 45, "speed_km_per_s": 5.0, "lifetime_ps": 9.5, "percent_of_heat": 3.2}, {"branch": 1, "at": "q = (0, 1/9, 0)", "equivalent_wavevectors": 2, "frequency_cm-1": 21, "speed_km_per_s": 3.2, "lifetime_ps": 31, "percent_of_heat": 3.1}, {"branch": 3, "at": "q = (1/9, 1/9, −1/5)", "equivalent_wavevectors": 4, "frequency_cm-1": 60, "speed_km_per_s": 5.2, "lifetime_ps": 5.5, "percent_of_heat": 3.1}, {"branch": 1, "at": "q = (1/9, 1/9, −1/5)", "equivalent_wavevectors": 4, "frequency_cm-1": 30, "speed_km_per_s": 2.8, "lifetime_ps": 13, "percent_of_heat": 2.2}, {"branch": 3, "at": "q = (0, 1/9, 1/5)", "equivalent_wavevectors": 4, "frequency_cm-1": 59, "speed_km_per_s": 5.0, "lifetime_ps": 4.0, "percent_of_heat": 2.1}], "heat_capacity_weighted_anharmonic_linewidth_percent_of_frequency": 6.8, "cubic_forces_at_classical_thermal_displacements_percent_of_harmonic": 23, "four_phonon_percent_of_heat_carrying_phonons_scattering": 10, "tunnelling_percent_of_conductivity": 26}, "ground_state": {"method": "r²SCAN", "program": "dft", "energy_above_hull_meV_per_atom": 85, "magnetic_order": "antiferromagnetic"}, "notes_on_the_results": {"notes": ["The direction of the lowest principal value lies 8° from the normal to a and b.", "The conductivity would be 8% higher without four-phonon scattering, and unchanged in the relaxation-time approximation.", "Our own correction for the longest sound waves, which phono3py's mesh samples poorly, gives 13% of the conductivity.", "Tunnelling isn't calculated again for the mean values without four-phonon scattering, with one isotope of each element and in grains, but is held at 0.48 W/(m K).", "By the fitted force constants, the lowest optical mode at Γ is 78 cm⁻¹, with 56% of its kinetic energy on Y, 28% on Ru and 16% on O; and the lowest mode of the waves that double the cell, at q = (0, 1/2, 1/2), is 46 cm⁻¹, with 53% of its kinetic energy on Y, 30% on Ru and 17% on O.", "At 600 K its phonons are strongly damped. Heat then also shifts their frequencies, which is left out, and can change the value by a third or more.", "A separate calculation of its harmonic spectrum, by frozen waves, found no imaginary mode at its own wavevectors.", "The remaining notes are on the crystal's structure and ground state.", "Without a U, the gap in r²SCAN of a compound with moments on an open d shell can be several times too narrow.", "The ground state leaves out spin–orbit coupling, which is strong on Ru, and can change or remove the moments, and with them the order and any gap."]}, "run_times": {"this_property": ["Drawing of randomly displaced supercells: 3 s on 4 vCPUs (AMD EPYC).", "r²SCAN single point, 42 runs (spin-polarised): from 2.5 min (108 atoms, 18 k-points) to 8.8 min (180 atoms, 15 k-points) on 16 vCPUs (AMD EPYC), summing to 4.1 h.", "r²SCAN single point, 2 runs (180 atoms, 32 k-points, spin-polarised): 8.8 to 10 min each on 32 vCPUs (AMD EPYC).", "phono3py and FourPhonon, phonon Boltzmann transport with three-phonon scattering and randomly sampled four-phonon processes, after a fit of force constants to given forces (18 atoms, 405 three-phonon q-points): 10 min on 16 vCPUs (AMD EPYC).", "Together these used 79 vCPU-hours."]}}